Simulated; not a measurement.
{"formula": "C12H10MnN4O10", "space_group": "C2/c", "property": "altermagnetism and spin splitting", "method": {"name": "r²SCAN+rVV10", "program": "dft", "known_error": "Its classing of a given order agreed with a second analysis for all 137 antiferromagnets in our tests, so it is as sure as the calculated order and structure."}, "notes": ["These values belong to the calculated collinear order, which may well not be the real one, and another order would have others.", "In the calculated order, spins are opposed in all of the Mn–Mn pairs at 6.42 Å and in none at 8.25 Å. The real crystal's pattern can be another.", "The remaining notes are on the crystal's structure and ground state.", "Without a U, the gap in r²SCAN+rVV10 of a compound with moments on an open d shell can be several times too narrow.", "r²SCAN+rVV10 can choose the wrong magnetic order, or give one to a crystal that really has none."], "caution": "The crystal's structure or ground state is in some doubt; see the notes after the results.", "structure": {"cell": {"a": 14.279, "b": 8.247, "c": 12.837, "beta": 114.11}, "sites": [["Mn", "4e", 0, 0.0112, 0.25], ["C", "8f", 0.0085, 0.1873, 0.9542], ["C", "8f", 0.0174, 0.2754, 0.4687], ["C", "8f", 0.0568, 0.3183, 0.1514], ["C", "8f", 0.1161, 0.1336, 0.9784], ["C", "8f", 0.1599, 0.1885, 0.6743], ["C", "8f", 0.185, 0.2819, 0.5989], ["O", "8f", 0.0851, 0.2071, 0.2245], ["O", "8f", 0.0789, 0.4654, 0.1697], ["O", "8f", 0.1278, 0.0401, 0.9071], ["O", "8f", 0.1427, 0.4405, 0.872], ["O", "8f", 0.186, 0.1846, 0.0687], ["N", "8f", 0.0631, 0.1453, 0.6478], ["N", "8f", 0.1139, 0.3253, 0.4977], ["H", "8f", 0.1196, 0.516, 0.289], ["H", "8f", 0.1365, 0.4676, 0.4222], ["H", "8f", 0.2174, 0.1519, 0.7568], ["H", "8f", 0.2174, 0.3905, 0.9029], ["H", "8f", 0.2628, 0.3237, 0.6215]], "relaxed_in": "r²SCAN+rVV10", "starting_structure": "a measured one from the Crystallography Open Database"}, "values": {"is_altermagnet": false, "largest_spin_moment_within_a_sphere_μB": 4.15}, "ground_state": {"method": "r²SCAN+rVV10", "program": "dft", "energy_above_hull_meV_per_atom": 192, "magnetic_order": "antiferromagnetic", "kind_of_order_is_decided_in_this_method": false}, "notes_on_the_results": {"notes": ["It isn't an altermagnet, since an inversion takes one spin's atoms to the other's, which makes the two spins' bands the same at every k-point. None of the orders that were searched is one.", "The remaining notes are on the crystal's structure and ground state.", "Its volume ends 5% smaller than in the measured structure from which it began. The calculation leaves out thermal and zero-point expansion.", "The magnetic order is undecided, since the lowest states are too close to rank with confidence.", "The gap depends on the order: in r²SCAN+rVV10 and on the same k-points, another state, with a net moment of 5.0 μB per formula unit, has a gap that is 0.09 eV narrower."]}}